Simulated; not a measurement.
{"formula": "Cs4CaGe3Br12", "space_group": "Im-3m", "property": "Bader charges", "method": {"name": "r²SCAN+rVV10, with Bader's analysis of the density", "program": "our DFT code", "known_error": "In our tests on over 100 crystals, our DFT code's and VASP's mean charges of an element differed by 0.01 e in the median, and by about 0.3 e at most, in perchlorates, where our DFT code's match a calculation with all the electrons."}, "notes": ["Sites are numbered by element in the order of the structure's list, and are given only where an element's atoms differ by 0.05 e or more.", "A Bader charge is not an oxidation state: in a salt it's usually smaller, and in an alloy it also counts how the atoms share the space.", "Our own script averages the atoms' charges, and gives any maximum of the density on a bond between two like atoms of a non-metal or metalloid to those atoms.", "The remaining notes are on the crystal's structure and ground state.", "The gap of a halide in r²SCAN+rVV10 is typically 25 to 35% too narrow, by our tests."], "structure": {"cell": {"a": 11.09}, "sites": [["Cs", "8c", 0.25, 0.25, 0.25], ["Ca", "2a", 0, 0, 0], ["Ge", "6b", 0, 0.5, 0.5], ["Br", "12d", 0.25, 0, 0.5], ["Br", "12e", 0.2537, 0, 0]], "relaxed_in": "r²SCAN+rVV10", "starting_structure": "a calculated one from the Alexandria database"}, "values": {"mean_charges_e": {"Cs": 0.87, "Ca": 1.53, "Ge": 1.02, "Br": -0.67}, "charges_of_unlike_sites_e": {"Br1": -0.62, "Br2": -0.72}, "mean_basin_volumes_Å3": {"Cs": 39.8, "Ca": 13.1, "Ge": 16.9, "Br": 38.3}}, "ground_state": {"method": "r²SCAN+rVV10", "program": "our DFT code", "energy_above_hull_meV_per_atom": 20, "magnetic_order": "none"}, "run_times": {"this_property": ["Our DFT code, r²SCAN+rVV10 single point with Bader charges (20 atoms, 4×4×4 k-mesh): 46 s on 4 vCPUs (Intel Xeon)."]}}